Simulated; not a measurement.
{"formula": "MgCdSeS", "space_group": "P3m1", "property": "quasiparticle band gap", "method": {"name": "G₀W₀ from r²SCAN, without phonons or spin–orbit coupling, but for the values that name the coupling", "program": "dft", "known_error": "In our tests on 44 semiconductors without heavy atoms, none an oxide, G₀W₀ from r²SCAN missed the measured band gap by 0.15 eV on average, and was more often too wide."}, "notes": ["For the gap with spin–orbit coupling, each band edge is moved as the coupling moves it in r²SCAN.", "Excitons absorb light below this gap: by some tens of meV in a covalent semiconductor, by up to several tenths of an eV in an oxide, and by 1 to 4 eV where molecular ions or separate groups, such as NO₂⁻ or VO₄³⁻, hold them.", "The DFT code gives the quasiparticle levels, and our own scripts extrapolate them in plane waves and k-points and interpolate them onto a denser mesh of k-points."], "structure": {"cell": {"a": 4.158, "c": 6.79}, "sites": [["Mg", "1a", 0, 0, 0], ["Cd", "1b", "1/3", "2/3", 0.4708], ["Se", "1a", 0, 0, 0.6208], ["S", "1b", "1/3", "2/3", 0.0972]], "relaxed_in": "r²SCAN+rVV10", "starting_structure": "a calculated one from the Open Quantum Materials Database"}, "values": {"band_gap_eV": 2.95, "gap_type": "direct", "valence_top_at": "Γ", "conduction_bottom_at": "Γ", "least_direct_gap_eV": 2.95, "numerical_error_eV": 0.06, "quasiparticle_weight_at_valence_top": 0.78, "quasiparticle_weight_at_conduction_bottom": 0.81, "gap_between_the_same_states_in_r²SCAN_eV": 2.0, "gap_between_the_same_states_with_bare_exchange_eV": 8.0, "band_gap_with_spin_orbit_eV": 2.83, "least_direct_gap_with_spin_orbit_eV": 2.83}, "ground_state": {"method": "r²SCAN+rVV10", "program": "dft", "energy_above_hull_meV_per_atom": 64, "band_gap_eV": 1.95, "magnetic_order": "none"}, "notes_on_the_results": {"notes": ["G₀W₀ starts from r²SCAN without rVV10, whose gap on this structure is 2.00 eV.", "On 72 k-points, with the screening and the empty bands cut off at 100 eV, G₀W₀'s gap is an unconverged 2.74 eV. Extrapolating the mesh, from 32 and 72 points, changes that by +0.03 eV. Extrapolating the basis, by runs with harder PAW files and cutoffs of up to 400 eV on a coarser mesh, and by a remainder that is fitted to higher cutoffs in small cells, changes it by +0.18 eV. The numerical error is about ±0.06 eV, mostly from the basis."]}, "run_times": {"this_property": ["G₀W₀@r²SCAN quasiparticle energies with their ground state, 5 runs (4 atoms): from 8 s (2×2×2 k-mesh, 257 bands, 100 eV screening cutoff) to 25 s (2×2×2 k-mesh, 994 bands, 260 eV screening cutoff) on 4 vCPUs (AMD EPYC), summing to 75 s.", "G₀W₀@r²SCAN quasiparticle energies with their ground state (4 atoms, 2×2×2 k-mesh, 1,873 bands, 400 eV screening cutoff): 22 s on 16 vCPUs (AMD EPYC).", "r²SCAN+rVV10 single point with band energies (4 atoms, 144 k-points, bands at 14 k-points): 8 s on 4 vCPUs (AMD EPYC).", "r²SCAN single point, 2 runs (4 atoms): 6 s (144 k-points) and 9 s (450 k-points) on 4 vCPUs (AMD EPYC).", "r²SCAN single point with band energies, 2 runs (4 atoms, 144 k-points): 6 s (bands at 82 k-points) and 6 s (bands at 4 k-points) on 4 vCPUs (AMD EPYC).", "r²SCAN+SOC single point with band energies (4 atoms, 144 k-points, with a search for the band edges over many further k-points): 6 s on 16 vCPUs (AMD EPYC).", "Together these used 15 vCPU-minutes."]}}